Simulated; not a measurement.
{"formula": "Y3AlTiS7", "space_group": "P6_3", "property": "refractive index and optical absorption", "method": {"name": "r²SCAN by independent particles, moved to HSE06's gap, without excitons, local fields, phonons or spin–orbit coupling", "program": "dft", "known_error": "We have no test on magnets, and in our tests on 54 other crystals with direct gaps over 1.2 eV, it missed the refractive index measured below the gap by 3% on average."}, "notes": ["HSE06 can hold up moments and open a false gap in a compound that is really a metal, as many with one d electron or a mixed valence are.", "The onsets share the error of HSE06's gap. In our tests on 44 magnetic insulators of 3d metals, HSE06 missed the measured gap, mostly an edge of absorption, by 0.7 eV on average, and was usually too wide.", "The remaining notes are on the crystal's structure and ground state.", "r²SCAN can choose the wrong magnetic order, or give one to a crystal that really has none."], "caution": "Some of these results are doubtful; see the notes after them.", "values": {"refractive_index_at_long_wavelengths": 3.04, "electronic_permittivity": 9.62, "refractive_index_at_589_nm": 2.45, "refractive_index_at_589_nm_by_polarisation": {"across c": 2.85, "along c": 1.67}, "birefringence_at_long_wavelengths": 1.355, "birefringence_at_589_nm": 1.227, "abbe_number": null, "onset_of_direct_absorption_at_1_per_μm_eV": 1.13, "onset_above_band_gap_eV": 0.02, "onset_of_direct_absorption_at_10_per_μm_eV": 1.13, "direct_absorption_at_589_nm_per_μm": 2.7, "efficiency_of_an_ideal_solar_cell_0.5_μm_thick_by_direct_absorption_percent": 31.1}, "structure": {"cell": {"a": 9.618, "c": 6.227}, "sites": [["Y", "6c", 0.1538, 0.3801, 0], ["Al", "2b", "1/3", "2/3", 0.4262], ["Ti", "2a", 0, 0, 0.3411], ["S", "2b", "1/3", "2/3", 0.7862], ["S", "6c", 0.092, 0.5712, 0.2715], ["S", "6c", 0.1036, 0.2378, 0.5945]], "relaxed_in": "r²SCAN", "starting_structure": "a guess, made by putting other elements into another crystal's structure, and relaxing or resizing it with learned potentials"}, "ground_state": {"method": "r²SCAN", "program": "dft", "energy_above_hull_meV_per_atom": 29, "magnetic_order": "antiferromagnetic", "kind_of_order_is_decided_in_this_method": false}, "notes_on_the_results": {"notes": ["Every transition is moved up by 0.89 eV, which makes the least direct gap 1.13 eV, as in HSE06. The band gap in HSE06 is 1.11 eV, and without phonons nothing is absorbed between the two. The spectrum's run in the DFT code moved the transitions up by 1.07 eV, and our own script moved them from there to HSE06's direct gap, keeping their dipoles and finding the change in ε₁ by the Kramers–Kronig relation.", "The transition across r²SCAN's least direct gap is weak: its Kane energy 2|p|²/m is 0.45 eV, as a mean over polarisations (0.00 across c and 1.4 along c). No transition at that point up to 3.0 eV higher has a mean Kane energy of 1 eV. But absorption is strong just above that gap, so the transition across the least direct gap doesn't describe the edge.", "Some polarisation reaches 1 per μm at 1.13 eV, and at 2.07 eV all of them do, a spread of 0.94 eV. By axis, it is first reached at 1.27 eV across c and 1.13 eV along c. In between, the strongest absorption falls back to 1.6 per μm, at 2.00 eV.", "Up to 8 eV, the mean ε₂, smoothed, has peaks of 19 at 1.2 eV, 2.8 at 2.8 eV and 9.9 at 6.9 eV.", "Light of 589 nm lies above the direct gap, so the index there is the real part of a complex one, which we haven't tested and which can change fast with the wavelength. The mean index rises by 0.7490 from 656 to 486 nm, for an Abbe number of 1.9, which doesn't count, since the crystal absorbs at or near those wavelengths.", "The mean indices, the absorption, its onsets and the efficiency are from n and k averaged over the three principal polarisations, whose permittivities are the eigenvalues of the complex tensor. The electronic permittivity is the mean of those eigenvalues in the static limit, and so needn't be the mean index squared. At 589 nm the three polarisations have indices of 1.67, 2.80 and 2.89, and coefficients 4πk/λ of 3.2, 1.1 and 3.7 per μm. The calculated state has less symmetry than the space group, so the principal polarisations aren't those that the space group singles out, and this spectrum is that of one domain. A figure across c is from ε averaged over that plane. The onsets that are given for single polarisations are for linear ones, which needn't be these. Where the polarisations differ much, a real film or powder can be far from their mean, depending on its grains' size and orientation.", "Sunlight (AM1.5G) offers 44.0 mA/cm² above the band gap of 1.11 eV, of which a film 500 nm thick on a mirror, with no reflection at its front, absorbs 41.5. With only the radiative loss of a perfect absorber with that gap, a film's efficiency would be 31.1%. That is as uncertain as the absorption near the edge.", "The shift exceeds the gap that it corrects, so the strength of the absorption near the edge is uncertain. Where that absorption is strong, the index is uncertain too, even at long wavelengths. In a magnet one shift for all transitions is crude, and those within an ion's own shell, which colour many such crystals, are missing. Its magnetic order, with its orbitals, has less symmetry than the given structure, and so adds to any difference between polarisations. Domains, or warmth, would average that part out.", "The order of its spins splits polarisations that the given structure makes alike, so the spread of the onsets is unsure, and the birefringence may owe something to that order.", "The HSE06 gap to which the spectrum is moved is itself unsure. Another state of the electrons lies only 0.7 meV per atom above the one that is taken, and has a gap of about 1.2 eV, so the shift hangs on a very small difference in energy.", "The remaining notes are on the crystal's structure and ground state.", "The magnetic order is undecided, since the lowest states are too close to rank with confidence.", "A distortion to a lower symmetry strains the crystal by up to 0.5% and shifts atoms by up to 0.04 Å, which is averaged out in the structure that is given.", "Calculated moments can open a gap as narrow as this crystal's in one that is really a metal, as r²SCAN's do in TaSe₂, though a real gap may also be wider."]}, "run_times": {"this_property": ["HSE06 single point with band energies (48 atoms, 8 k-points, bands at 11 k-points, spin-polarised): 6.6 min on 32 vCPUs (AMD EPYC).", "PBEsol+U single point (48 atoms, 4 k-points, spin-polarised): 43 s on 4 vCPUs (Intel Xeon).", "PBEsol+U single point (48 atoms, 4 k-points, spin-polarised): 49 s on 16 vCPUs (Intel Xeon).", "PBEsol+U search for the lowest filling of the orbitals (48 atoms, 4 k-points, spin-polarised, light settings): 2.5 min on 16 vCPUs (Intel Xeon).", "HSE06 single point with band energies, 2 runs (48 atoms, 8 k-points, spin-polarised): 62 min (bands at 11 k-points) and 72 min (bands at 5 k-points) on 32 vCPUs (Intel Xeon).", "r²SCAN single point with independent-particle optics, 2 runs (48 atoms, 48 k-points, spin-polarised): 7.2 min (1 k-point for the optics, 138 empty bands) and 2.4 h (269 empty bands) on 16 vCPUs (AMD EPYC).", "Together these used 116 vCPU-hours.", "Of these, the runs added for an absorption spectrum (methods run: r²SCAN) used 40 vCPU-hours.", "A calculation may also rest on runs that weren't added for it."]}}